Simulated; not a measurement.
{"formula": "Bi4MnS7", "space_group": "C2/m", "property": "electronic permittivity and Born charges", "method": {"name": "HSE06 perturbation theory, with the ions held, on the structure from r²SCAN, in its magnetic order and averaged over that order's domains", "program": "dft", "known_error": "In our tests of HSE06 on 15 magnetic insulators, beside four in which it gave no value or didn't finish, the electronic permittivity was typically 6% from the measured one, and no crystal's mean error was much over 10%, except in two compounds of Eu, whose values were 20 and 51% too high."}, "notes": ["The structure's stability wasn't tested in HSE06.", "The remaining notes are on the crystal's structure and ground state.", "A non-collinear magnetic order, of which none was calculated, may be lower.", "The ground state's two gaps alone don't show whether spin–orbit coupling has inverted the bands.", "Without spin–orbit coupling, the gap in r²SCAN of a compound of Pb, Bi or Po can be far wider than the real one, as it is in PbTe and Bi₂Te₃.", "With spin–orbit coupling a gap in r²SCAN is usually too narrow, unless the bands are inverted, so it needn't be nearer the real one than the gap without.", "r²SCAN can choose the wrong magnetic order, or give one to a crystal that really has none."], "caution": "Some of these results are doubtful; see the notes after them.", "structure": {"cell": {"a": 12.923, "b": 3.978, "c": 11.99, "beta": 104.75}, "sites": [["Bi", "4i", 0.1204, 0, 0.4257], ["Bi", "4i", 0.3198, 0, 0.1595], ["Mn", "2a", 0, 0, 0], ["S", "2d", 0, 0.5, 0.5], ["S", "4i", 0.0317, 0, 0.8051], ["S", "4i", 0.2566, 0, 0.6403], ["S", "4i", 0.3516, 0, 0.9524]], "relaxed_in": "r²SCAN", "starting_structure": "a measured one from the Crystallography Open Database"}, "values": {"electronic_permittivity": null, "refractive_index": null, "principal_refractive_indices": null, "birefringence": null, "reflectance_below_the_gap": null, "electronic_polarisability_Å3_per_formula_unit": null, "electronic_permittivity_tensor": null, "born_charges_e": null}, "ground_state": {"method": "r²SCAN", "program": "dft", "energy_above_hull_meV_per_atom": 7, "magnetic_order": "antiferromagnetic"}, "notes_on_the_results": {"notes": ["The numbers that follow are only as calculated, and are too unsure to count as results. The response to a field didn't converge with the k-points of our usual mesh, and a run on a finer one gave no result.", "Electronic permittivity ε∞, with the ions held: 11.97 along b, and from 8.50 to 10.11 in the plane of a and c, with a mean of 10.19. Well below the gap and above the vibrations, the mean gives a refractive index of 3.193, and the birefringence is 0.543.", "Born charges in e, as means over directions, with their range over an element's sites: Bi +4.69 to +5.93, Mn +2.84, S −4.38 to −3.01.", "Where the gap without exact exchange is narrow or closed, as it is here, HSE06's electronic permittivity can be far off.", "Spin–orbit coupling more than halves the gap in r²SCAN, so these values, which leave it out, may be far off."]}, "run_times": {"this_property": ["HSE06 single point (24 atoms, 18 k-points, spin-polarised): 53 s on 16 vCPUs (AMD EPYC).", "HSE06 DFPT permittivity and Born charges with their ground state (24 atoms, 18 k-points, spin-polarised): 78 min on 32 vCPUs (AMD EPYC).", "PBEsol+U single point, 2 runs (24 atoms, spin-polarised): 8 s (18 k-points) and 23 s (80 k-points) on 16 vCPUs (AMD EPYC).", "PBEsol+U single point with band energies, 3 runs (24 atoms, 80 k-points, spin-polarised): from 21 s (bands at 15 k-points) to 57 s (bands at 95 k-points) on 16 vCPUs (AMD EPYC), summing to 1.9 min.", "HSE06 DFPT permittivity and Born charges with their ground state, unfinished (24 atoms, 60 k-points, spin-polarised): 20 h on 32 vCPUs (AMD EPYC).", "Together these used 682 vCPU-hours."]}}